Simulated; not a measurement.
{"formula": "Fr2NaAl3F12", "space_group": "R-3m", "property": "relaxed structure and formation energy", "method": {"name": "r²SCAN", "program": "dft", "known_error": "On oxides and halides in our tests, it missed measured formation enthalpies by 0.07 eV per atom and volumes by 1% on average."}, "notes": ["A learned potential took the relaxation's first steps, and DFT finished it. No distortion of lower symmetry was looked for, except any that an order of spins or orbitals brings, so the crystal may be unstable against one.", "The values with spin–orbit coupling rest on a further run, with no atom moved. All the others leave it out.", "The hull is built from a list of measured and predicted phases of these elements, in the same method. Most of those were relaxed by a learned potential and then loosely by DFT, which in a few left the potential's cell as it was.", "A label such as F1 counts that element's sites, in the structure's order.", "The formation energy is relative to bcc Fr (a calculated form, as the solid has never been made), bcc Na, fcc Al and F₂ molecules.", "Our list of phases has no other structure of this formula, so none was compared.", "Nearly all the compounds of Fr from which the hull is built are copies of like elements' compounds, so a missing competing phase is likelier than usual.", "Francium has no stable isotope, so this crystal is radioactive.", "The gap of a halide in r²SCAN is typically 25 to 35% too narrow, by our tests."], "values": {"formation_energy_eV_per_atom": -3.652, "energy_above_hull_meV_per_atom": 0, "band_gap_eV": 7.82, "gap_is_direct": true, "least_direct_gap_eV": 7.82, "density_g_per_cm3": 4.89, "volume_Å3_per_atom": 14.69, "magnetic_order": "none", "formation_energy_with_spin_orbit_eV_per_atom": -3.651, "band_gap_with_spin_orbit_eV": 7.76, "least_direct_gap_with_spin_orbit_eV": 7.76, "dimensions_of_bonding": 3, "is_polar": false, "nearest_neighbours_Å": {"Al–F": 1.76, "Na–F": 2.28, "Fr–F": 3.09}, "neighbours": {"Fr": "15 F at 3.09 to 3.56 Å [3 more F at 4.07 Å]", "Na": "6 F at 2.28 Å [NaF₆ octahedron]", "Al": "6 F (2 at 1.76 and 4 at 1.84 Å) [AlF₆ octahedron]", "F1": "2 Al at 1.84 Å (147° apart) and 2 Fr at 3.31 and 3.49 Å", "F2": "1 Al at 1.76 Å, 1 Na at 2.28 Å and 3 Fr (1 at 3.09 and 2 at 3.56 Å)"}, "shortest_distances_of_other_pairs_Å": {"Al–Al": 3.52, "Na–Al": 3.69}, "lowest_mixture_of_other_formulas": [{"formula": "FrAlF4", "space_group": "Pnma", "share_of_atoms": 0.667, "formation_energy_eV_per_atom": -3.622, "structure_is_by_analogy": true}, {"formula": "Na5Al3F14", "space_group": "P4/mnc", "share_of_atoms": 0.244, "formation_energy_eV_per_atom": -3.521, "structure_is_from": "the Materials Project"}, {"formula": "AlF3", "space_group": "R-3c", "share_of_atoms": 0.089, "formation_energy_eV_per_atom": -3.87, "structure_is_from": "the Materials Project"}], "energy_above_that_mixture_meV_per_atom": -33}, "structure": {"cell": {"a": 7.041, "c": 18.478}, "sites": [["Fr", "6c", 0, 0, 0.3784], ["Na", "3a", 0, 0, 0], ["Al", "9d", 0.5, 0, 0.5], ["F", "18h", 0.1246, 0.8754, 0.1742], ["F", "18h", 0.1519, 0.8481, 0.928]], "relaxed_in": "r²SCAN", "before_relaxation": {"source": "a guess, made by putting other elements into another crystal's structure, with its cell estimated from like compounds, by learned potentials and a fit to DFT's volumes", "space_group": "R-3m", "cell": {"a": 7.09, "c": 18.475}, "sites": [["Fr", "6c", 0, 0, 0.3778], ["Na", "3a", 0, 0, 0], ["Al", "9d", 0.5, 0, 0.5], ["F", "18h", 0.125, 0.875, 0.1739], ["F", "18h", 0.1531, 0.8469, 0.9291]]}}, "notes_on_the_results": {"notes": ["Through its 6 F, Na shares corners with 6 Al. Through its 6 F, Al shares corners with 2 Na and 4 Al (Al–F–Al 147°). That count leaves out Fr.", "The relaxed crystal is itself among the listed phases, one built by analogy with a form of Cs₂NaAl₃F₁₂.", "No moments survive from a start with parallel spins.", "The band gap is direct, at Γ. The valence bands are as high at a point near k = (0, 0.1, 0.61), to within 0.01 eV. Here k is in the reciprocal axes of the conventional cell."]}, "run_times": {"relaxation_and_ground_state": ["The learned potential PET-MAD, first guess at the structure, which DFT may not use (18 atoms): 13 s on 4 vCPUs (Intel Xeon).", "r²SCAN single point, 3 runs (18 atoms): from 13 s (3×3×3 k-mesh) to 34 s (50 k-points, spin-polarised) on 4 vCPUs (Intel Xeon), summing to 64 s.", "r²SCAN relaxation (18 atoms, 50 k-points, 9 steps): 41 s on 4 vCPUs (AMD EPYC).", "r²SCAN single point with band energies, 2 runs (18 atoms, 50 k-points): 8 s (bands at 15 k-points) and 11 s (bands at 32 k-points) on 4 vCPUs (AMD EPYC).", "r²SCAN+SOC single point with band energies (18 atoms, 3×3×3 k-mesh, bands at 10 k-points): 32 s on 16 vCPUs (Intel Xeon).", "Together these used 18 vCPU-minutes."]}}